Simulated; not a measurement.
{"formula": "Ti2CoZn2", "space_group": "I4/mmm", "property": "Bader charges", "method": {"name": "r²SCAN, with Bader's analysis of the density", "program": "our DFT code", "known_error": "In our tests on over 100 crystals, our DFT code's and VASP's mean charges of an element differed by 0.01 e in the median, and by about 0.3 e at most, in perchlorates, where our DFT code's match a calculation with all the electrons."}, "notes": ["Sites are numbered by element in the order of the structure's list, and are given only where an element's atoms differ by 0.05 e or more.", "A range is over the atoms of one site, which the magnetic order or its distortion makes unlike.", "A Bader charge is not an oxidation state: in a salt it's usually smaller, and in an alloy it also counts how the atoms share the space.", "Our own script averages the atoms' charges, and gives any maximum of the density on a bond between two like atoms of a non-metal or metalloid to those atoms.", "Electrons between the atoms, as in an electride, count as an atom's unless the density has a maximum there.", "The remaining notes are on the crystal's structure and ground state.", "r²SCAN puts the magnetic metals Cr, Fe and Co too low in energy beside many of their compounds, so one that has been made can seem unstable, most of all where that element is among its competing phases.", "r²SCAN can give a metal moments that are too large, or that the real one lacks, and can choose the wrong order."], "caution": "The crystal's structure or ground state is in some doubt; see the notes after the results.", "values": {"mean_charges_e": {"Ti": 1.15, "Co": -1.34, "Zn": -0.48}, "charges_of_unlike_sites_e": {"Co": {"from": -1.4, "to": -1.29}}, "mean_basin_volumes_Å3": {"Ti": 11.1, "Co": 17.0, "Zn": 16.2}}, "structure": {"cell": {"a": 2.897, "c": 17.085}, "sites": [["Ti", "4e", 0, 0, 0.4084], ["Co", "2a", 0, 0, 0], ["Zn", "4e", 0, 0, 0.2028]], "relaxed_in": "r²SCAN", "starting_structure": "a calculated one from the Alexandria database"}, "ground_state": {"method": "r²SCAN", "program": "our DFT code", "energy_above_hull_meV_per_atom": 117, "magnetic_order": "ferrimagnetic"}, "notes_on_the_results": {"notes": ["The remaining notes are on the crystal's structure and ground state.", "In its magnetic order, a distortion strains the crystal by up to 1.0% and shifts atoms by up to 0.03 Å, which is averaged out in the structure that is given."]}, "run_times": {"this_property": ["Our DFT code, r²SCAN single point with Bader charges (10 atoms, 720 k-points, spin-polarised): 1.7 min on 16 vCPUs (Intel Xeon)."]}}